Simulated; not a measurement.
{"title": "A matched pair for the selective deposition of Mo: MoCl₅, with BuCCH as the inhibitor, on TiN(100) and on Al₂O₃", "precursor": "MoCl₅ [molybdenum pentachloride]", "inhibitor": "BuCCH [1-hexyne]", "co-reactant": "H₂ [hydrogen]", "series": ["Selective deposition: MoCl₅ [molybdenum pentachloride], after each inhibitor, on two surfaces. The first is bare TiN(100), and the second is amorphous Al₂O₃ with 7.2 OH per nm²"], "method": "Plane-wave PAW DFT, on periodic slabs. Learned potentials quenched any glass and proposed the poses and paths, and r²SCAN+rVV10 refined the lowest, so it gives the structures, bond lengths and charges. The other functionals' energies are single points on those structures, with hybrids only where the slab has a gap. A lower pose or path may exist, and only a few sorts of first reaction were searched. On a layer those were up to three sorts at what is left of the surface, and one attack on the inhibitor.", "known_errors": "Such calculations failed our test of whether they predict a measured selectivity. A kinetic rule, which we fixed beforehand, turned their energies into a call of growth on one surface, on the other, or with no selectivity. It was right for 22 of 50 published cases (44%), where always saying “no selectivity” is right for 25. Of the 25 selective cases it got 6 and had 3 backwards, and it called 9 of the other 25 selective. Where all the functionals agreed it was right for 19 of 38. On 24 further cases it got 11, as does that same guess. This tests the slabs, the energies and that rule together, and says nothing of any one energy's accuracy. The simpler comparisons of rates that are given here weren't tested themselves, and neither they nor the methods' agreement should be read as a forecast of whether or where a film grows. Each surface is one small, ideal patch, which is taken to stay as it is. A rate is that of the most reactive site that was found, however scarce, so a face with few such sites can seem as reactive as one with many. Steps, grain boundaries, dirt, later reactions, the precursor's decomposition in the gas and the growth of nuclei are left out, so a ratio of first steps' rates isn't a film's selectivity. This method's transition states missed our check against measurements: r²SCAN+rVV10 put 18 of 19, mostly of small molecules on silicon and metals, lower against the gas than experiments do, and was off by 0.38 eV on average (76% of their mean size, or 3.7 decades in a rate at 250 °C), and rev-vdW-DF2 by 0.30 eV (59%). A second check judged r²SCAN+rVV10's mean errors by pass marks that we fixed beforehand. Its measurements are mostly of small molecules, and its desorptions mostly of weakly bound ones, near 200 K. The 55 free-energy barriers to desorption from metals were 22% off, mostly too high, which passes, but is no better than guessing one value for all (rev-vdW-DF2 was 30% off, mostly too low, and misses). Without Au and Ag r²SCAN+rVV10's error is 32%, which would miss. The 31 on bare oxides and graphite were 18% off, which passes (rev-vdW-DF2 was 29% off, and misses). The 20 prefactors of desorption were 1.5 decades off, mostly too high, which only just passes, but is no better than guessing one value for all. The 16 free-energy barriers to a first reaction on metals were 26% off, mostly too low, which misses (rev-vdW-DF2 was 26% off, mostly too low, and misses). The 14 free-energy barriers to a layer's decomposition on metals were 51% off, mostly too high, which misses, and is no better than guessing one value for all (rev-vdW-DF2 was 50% off, and misses). The worst was four times too high, in a perfect layer that left its fragments no free site, and 3 more layers gave no value. The 10 chances that a precursor reacts at a collision were 4.2 decades off, too high in 8, which misses, and is no better than guessing one value for all (rev-vdW-DF2 was 4.0 decades off, too high in 8, and misses). About half of those references are our estimates from the dose that saturates a face, whereas the calculation is for its best site. The 12 chances that H₂ or CH₄ reacts at a collision with a metal were 1.6 decades off, too high in 12, which passes (rev-vdW-DF2 was 1.0 decades off, too high in 10, and passes). The 43 full layers' densities were 27% off, which misses. On metals the outcome was right for 42 of 43 molecules that react on heating, and 18 of 27 that leave whole, which misses. Another 5 of its slowest cases hadn't ended. No rate was checked for a precursor of Mo, Ru or Hf, on a native oxide, or for any precursor on a layer. The Al₂O₃ slab isn't in its lowest form. The values here count from the slab as it was prepared, unless they say otherwise.", "definitions": "Energies are electronic ones, in eV, with no zero-point term. A binding energy, a top and a reaction energy count from the surface and the molecule apart, and are negative where they lie lower. A reaction's top is its highest saddle, or what stands in for one, and its products may lie higher still. Its barrier is that top above the whole molecule's bound state, as it's given. No barrier was searched between that state and the gas or a path's start, so the desorption barrier is taken as the binding's size. A reaction's values are those of the site where its path was followed, and its product may lie lower at another. A table of the fastest reaction's rates takes each method's own fastest at each temperature. But on a layer each reaction's way in from the gas was followed too, and gives the top where it's the harder step. A layer's loss counts from the intact layer, with any co-reactant apart. It's that of one of the better-held molecules, so a weaker one may go sooner, and the last ones later. A method that has no value for it is given r²SCAN+rVV10's in the fates. Those and the uptakes are a freshly dosed layer's, before any co-reactant. A star marks what is bound to the surface, and ·H a molecule or ligand that has taken up a hydrogen.", "rates": {"about": "Rates are by transition-state theory, from each named method's energies on r²SCAN+rVV10's structures, with a value for each temperature. The spread is the range of the methods' logarithms. rev-vdW-DF2 and optB88-vdW are close kin, so their agreement shows little. Gases are ideal, with their translation, rigid rotation, symmetry number and spin. Calculated vibrations are r²SCAN+rVV10's harmonic ones, of the whole molecule and of the surface's light atoms that it engages. A small imaginary one counts as real, and any under 50 cm⁻¹ is raised to that. Vibrations from the clean face are r²SCAN+rVV10's harmonic ones for the same sort of state without the inhibitor, so they leave out any entropy that crowding takes. Estimated vibrations come from a rule of ours, which turns a gas's rigid motions into soft vibrations and is fitted to calculated ones, so their prefactors are only typical ones. On 919 calculated states, most of them outside that fit, it misses the free energy's thermal part by 12% on average (about 13-fold in a rate at 280 °C), and by far more with bulky ligands, so it's shifted to match a like calculated state where there is one. Every site is taken to cover 0.2 nm², to match the calculated one, to ignore its neighbours and to trap each molecule that strikes it while it's empty. Desorption follows from that by detailed balance. “At once” marks a constant over kT/h, about 10¹³ s⁻¹, where this theory fails and no spread is given. A reaction's rate is how fast an unreacted site is converted for good, if that were its only reaction. A product can fall back until its by-product leaves, or until a further step uses it up, which is assumed to take a second. Only the time that a site spends unreacted is counted, unless a reaction's note says otherwise, so a rate can exceed that step's. A layer's group that leaves as a molecule counts as lost only once it's in the gas. An H atom that splits off an arriving molecule on a metal is assumed not to return. The rate includes the wait for a molecule, so it can't exceed the collisions, and methods that all reach that limit may still differ on the barrier. Tunnelling, other conformers and a weakly bound molecule's free gliding are left out, so the spread isn't the whole error. These are single steps on an ideal face, and not rates of growth.", "celsius": [250, 400, 550], "pressures_Pa": {"precursor": 10, "inhibitor": 100, "co-reactant": 100}}, "surfaces": {"TiN(100)": {"is": "bare TiN(100)", "work_function_eV": {"r²SCAN+rVV10": 2.79}}, "Al₂O₃": {"is": "amorphous Al₂O₃ with 7.2 OH per nm²", "note": "This is one patch of 1.1 nm² of one glass, whose sites differ from each other and from other patches'.", "its_form_here": "These are the values of another form of the surface, 0.15 eV below the prepared one in r²SCAN+rVV10, to which it relaxed once a molecule was taken off.", "slab's_band_edges_from_the_vacuum_eV": {"r²SCAN+rVV10": {"highest_filled": -6.02, "lowest_empty": -1.62}, "HSE06-D3(BJ)": {"highest_filled": -6.81, "lowest_empty": -1.44}}}}, "precursor_on_the_clean_surfaces": {"TiN(100)": {"cell": "1.16 nm², 104 atoms before the gas, 3×3 k-points and 510 eV", "whole_molecule": {"held_by": "4 bonds between its Cl and the face's Ti and 1 bond between its Mo and the face's N", "shortest_distances_Å": {"its Cl to the face's Ti": 2.42, "its Mo to the face's N": 2.23}, "its_most_stretched_bond": "Mo–Cl, by 10%", "bader_charge_of_the_bound_molecule_e": -1.43, "binding_energy_eV": {"r²SCAN+rVV10": -6.57, "rev-vdW-DF2": -5.69, "optB88-vdW": -5.89, "spread": "0.88 eV (13%)"}, "vibrations": "calculated", "desorption": {"log10_prefactor_per_second_at_400_C": 18.9, "log10_rate_constant_per_second": {"r²SCAN+rVV10": [-43.1, -29.3, -20.5], "rev-vdW-DF2": [-34.6, -22.7, -15.1], "optB88-vdW": [-36.6, -24.2, -16.4], "spread": [8.5, 6.6, 5.4]}}}, "fastest_reaction_by_r²SCAN+rVV10_at_400_C": {"equation": "MoCl₅ → MoCl₄* + Cl*", "doubts": ["Some of these results are doubtful; see the notes after them."], "sort": "scission of its Mo–Cl bond", "lengths_at_its_top_Å": {"Mo–Cl, parting": 3.46}, "bader_charge_of_the_gas's_atoms_at_its_end_e": -1.78, "reaction_energy_eV": {"r²SCAN+rVV10": -6.79, "rev-vdW-DF2": -5.97, "optB88-vdW": -6.19, "spread": "0.82 eV (12%)"}, "vibrations": "calculated", "log10_prefactor_per_second_at_400_C": 12.8, "notes_on_the_results": {"doubts": ["By r²SCAN+rVV10 at 400 °C its product mostly falls back, so its rate rests on the assumed further step, and would be higher if that is quicker."]}}}}, "inhibitor_on_the_clean_surfaces": {"TiN(100)": {"cell": "1.16 nm², 104 atoms before the gas, 3×3 k-points and 510 eV", "whole_molecule": {"held_by": "2 bonds between its C and the face's Ti", "shortest_distances_Å": {"its C to the face's Ti": 2.14}, "its_most_stretched_bond": "C–C, by 12%", "bader_charge_of_the_bound_molecule_e": -1.0, "binding_energy_eV": {"r²SCAN+rVV10": -1.17, "rev-vdW-DF2": -0.79, "optB88-vdW": -1.0, "spread": "0.38 eV (32%)"}, "vibrations": "calculated", "desorption": {"log10_prefactor_per_second_at_400_C": 18.7, "log10_rate_constant_per_second": {"r²SCAN+rVV10": [7.9, 10.4, 11.8], "rev-vdW-DF2": [11.7, "at once", "at once"], "optB88-vdW": [9.6, 11.7, 12.9], "spread": [3.8, null, null]}}}, "fastest_reaction_by_r²SCAN+rVV10_at_400_C": {"equation": "BuCCH → C₆H₉* + H*, by C–H scission, on the face's metal atoms", "doubts": ["Some of these results are doubtful; see the notes after them."], "sort": "scission of its C–H bond on the face's metal atoms", "lengths_at_its_top_Å": {"C–H, parting": 1.66}, "bader_charge_of_the_gas's_atoms_at_its_end_e": -1.18, "reaction_energy_eV": {"r²SCAN+rVV10": -0.65, "rev-vdW-DF2": -0.25, "optB88-vdW": -0.5, "spread": "0.40 eV (62%)"}, "vibrations": "calculated", "log10_prefactor_per_second_at_400_C": 14.1, "notes_on_the_results": {"doubts": ["By r²SCAN+rVV10 at 400 °C its H could return within a second, so its rate holds only if that H is carried off.", "Its reaction energy is that of a lower form of the product, to which no way was calculated."]}}, "other_reactions": [{"equation": "BuCCH → C₆H₁₀*, with new covalent bonds", "r²SCAN+rVV10": {"reaction_energy_eV": -1.01}, "notes_on_the_results": {"doubts": ["At 400 °C its product mostly falls back."]}}, {"equation": "BuCCH → C₆H₉* + H*, by C–H scission, with the H going to the face's N", "r²SCAN+rVV10": {"reaction_energy_eV": -0.3}, "notes_on_the_results": {"doubts": ["At 400 °C its product mostly falls back."]}}]}, "Al₂O₃": {"doubts": ["Some of these results are doubtful; see the notes after them."], "whole_molecule": {"held_by": "no bond or hydrogen bond, going by distances", "shortest_distances_Å": {"its C to the face's Al": 3.37}, "bader_charge_of_the_bound_molecule_e": 0.02, "binding_energy_eV": {"r²SCAN+rVV10": -0.87, "rev-vdW-DF2": -0.75, "optB88-vdW": -0.98, "HSE06-D3(BJ)": -0.97, "ωB97M-V": -0.93, "spread": "0.23 eV (26%)"}, "vibrations": "calculated", "desorption": {"log10_prefactor_per_second_at_400_C": 16.8, "log10_rate_constant_per_second": {"r²SCAN+rVV10": [9.9, 11.5, 12.4], "rev-vdW-DF2": [11.0, 12.3, 13.1], "optB88-vdW": [8.8, 10.7, 11.8], "HSE06-D3(BJ)": [8.9, 10.7, 11.8], "ωB97M-V": [9.3, 11.0, 12.1], "spread": [2.2, 1.6, 1.3]}}}, "fastest_reaction_by_r²SCAN+rVV10_at_400_C": {"equation": "O–H* + BuCCH → O–(BuCCH·H)*", "doubts": ["Some of these results are doubtful; see the notes after them."], "sort": "addition of the face's O–H across its C≡C bond", "lengths_at_its_top_Å": {"O–H, parting": 1.06, "H–C, forming": 1.66, "C–O, forming": 1.89}, "bader_charge_of_the_gas's_atoms_at_its_end_e": 0.59, "reaction_energy_eV": {"r²SCAN+rVV10": -2.13, "rev-vdW-DF2": -1.94, "optB88-vdW": -2.07, "HSE06-D3(BJ)": -2.22, "ωB97M-V": -2.0, "spread": "0.28 eV (13%)"}, "vibrations": "calculated", "log10_prefactor_per_second_at_400_C": 10.8, "notes_on_the_results": {"doubts": ["Its reaction energy is that of a lower form of the product, to which no way was calculated."]}}, "other_reactions": [{"equation": "BuCCH → C₆H₉* + H*, by C–H scission", "r²SCAN+rVV10": {"reaction_energy_eV": -0.22}, "notes_on_the_results": {"doubts": ["At 400 °C its product mostly falls back.", "A path with a saddle 0.16 eV lower was passed over, for its poorer product or its other stages."]}}, {"equation": "OH* + BuCCH → C₆H₉* + H₂O", "doubts": ["Some of these results are doubtful; see the notes after them."], "r²SCAN+rVV10": {"reaction_energy_with_the_by_product_in_the_gas_eV": 1.27, "the_same_with_the_product_settled_to_a_lower_form_which_the_rates_do_not_use_eV": 1.01}, "notes_on_the_results": {"doubts": ["Its rate has the by-product leave before the product takes its settled form. If the two go together, the reaction may last more readily than its rate says, by up to 2.6 decades in r²SCAN+rVV10 at 250 °C."]}}], "notes_on_the_results": {"doubts": ["One of the face's protons moved to, or well towards, another atom under the bound molecule. The binding includes that, and no barrier to it was searched for."]}}}, "inhibitor_layers": {"TiN(100)": {"form": "a layer of C₆H₉ from BuCCH, held by C–Ti bonds (BuCCH → C₆H₉* + ½ H₂)", "doubts": ["Some of these results are doubtful; see the notes after them."], "molecules_in_the_cell": 10, "molecules_per_nm2": 5.6, "height_Å": 8.6, "bonds_to_the_face": {"C–Ti": {"for_each_molecule": 1.0, "mean_Å": 2.06}}, "share_of_the_face_hidden_from_above": 1.0, "widest_opening_from_above_Å": 0.0, "widest_opening_with_one_missing_Å": 0.3, "energy_of_adding_the_first_eV": {"r²SCAN+rVV10": -0.82, "rev-vdW-DF2": -0.55, "optB88-vdW": -0.74, "spread": "0.27 eV (33%)"}, "loss_by_H₂": {"equation": "C₆H₉* + H₂ → BuCCH + H*", "note": "In r²SCAN+rVV10 its top is crossed far faster than this, and the rate is set by the escape of what leaves.", "reaction_energy_with_the_by_product_adsorbed_eV": {"r²SCAN+rVV10": 0.14, "rev-vdW-DF2": 0.19, "optB88-vdW": 0.2, "spread": "0.06 eV (43%)"}, "reaction_energy_with_the_by_product_in_the_gas_eV": {"r²SCAN+rVV10": 1.56, "rev-vdW-DF2": 1.41, "optB88-vdW": 1.79, "spread": "0.38 eV (24%)"}, "the_same_with_the_product_settled_to_a_lower_form_which_the_rates_do_not_use_eV": {"r²SCAN+rVV10": 1.07, "rev-vdW-DF2": 0.91, "optB88-vdW": 1.22, "spread": "0.31 eV (29%)"}, "vibrations": "calculated"}, "notes_on_the_results": {"doubts": ["At 200 °C, with the inhibitor at 100 Pa and what it gives off at 0.1 Pa, this layer's free energy is about 0.5 eV a cell above that of a layer of 6 molecules, by r²SCAN+rVV10 and a lone molecule's thermal terms. So it would fill only with more of the inhibitor, or less of that gas.", "The program warned of the cell with 7 molecules (density in vacuum).", "The program warned of the cell with 8 molecules (density in vacuum).", "The program warned of the cell with 9 molecules (density in vacuum).", "The program warned of the cell with 10 molecules (density in vacuum).", "The program warned of the cell with 11 molecules (density in vacuum).", "The program warned of the layer with a hole (density in vacuum)."]}}, "Al₂O₃": {"form": "a layer of C₆H₁₁ from BuCCH, held by C–O bonds, in place of some of the face's H (BuCCH + H* → C₆H₁₁*)", "molecules_in_the_cell": 4, "molecules_per_nm2": 3.6, "height_Å": 5.3, "bonds_to_the_face": {"C–O": {"for_each_molecule": 1.0, "mean_Å": 1.36}}, "share_of_the_face_hidden_from_above": 0.91, "widest_opening_from_above_Å": 1.6, "widest_opening_with_one_missing_Å": 3.0, "face's_protons_left_in_the_cell": {"O–H": 4}, "energy_of_adding_the_first_eV": {"r²SCAN+rVV10": -2.13, "rev-vdW-DF2": -1.99, "optB88-vdW": -2.14, "HSE06-D3(BJ)": -2.22, "ωB97M-V": -2.01, "spread": "0.23 eV (11%)"}, "notes_on_the_results": {"doubts": ["By r²SCAN+rVV10 this form wouldn't be taken up in 100 s at 100 Pa and then stay for a second, between 100 and 300 °C, so the layer may not form."]}}}, "precursor_on_a_full_layer": {"TiN(100)": {"cell": "1.78 nm², with 310 atoms in the slab and its layer, 2×2 k-points and a cutoff of 510 eV", "doubts": ["Some of these results are doubtful; see the notes after them."], "not_searched": ["No attack on the inhibitor was searched, since none of the usual sorts suits it and this precursor."], "whole_molecule": {"held_by": "the charge that it has traded with the surface, with no bond or hydrogen bond, going by distances", "shortest_distances_Å": {"its Cl to an inhibitor's H": 2.77}, "height_of_its_Mo_above_the_undisturbed_layer's_highest_heavy_atom_Å": 2.5, "bader_charge_of_the_bound_molecule_e": -0.57, "binding_energy_eV": {"r²SCAN+rVV10": -1.23, "rev-vdW-DF2": -0.96, "optB88-vdW": -1.21, "spread": "0.27 eV (22%)"}, "vibrations": "estimated", "desorption": {"log10_prefactor_per_second_at_400_C": 16.8, "log10_rate_constant_per_second": {"r²SCAN+rVV10": [6.3, 8.7, 10.2], "rev-vdW-DF2": [9.0, 10.7, 11.8], "optB88-vdW": [6.6, 8.9, 10.3], "spread": [2.7, 2.0, 1.6]}}}, "notes_on_the_results": {"doubts": ["The whole precursor binds more strongly once it has entered between the inhibitors, which is listed as a reaction.", "The bound precursor is partly or wholly an ion, with no bond to the face or the layer. Such ions repel, so this binding holds only for about one to a cell, and doesn't show that they would fill the sites. No hybrid checked that transfer of charge, which semilocal functionals tend to overstate."]}}, "Al₂O₃": "It wasn't calculated, since this layer isn't shown to stay at any of these temperatures, by any of the methods."}, "precursor_on_a_layer_with_one_molecule_missing": {"TiN(100)": {"cell": "1.78 nm², with 295 atoms in the slab and its layer, 2×2 k-points and a cutoff of 510 eV", "doubts": ["Some of these results are doubtful; see the notes after them."], "not_searched": ["No attack on the inhibitor was searched, since none of the usual sorts suits it and this precursor."], "whole_molecule": {"held_by": "the charge that it has traded with the surface, with no bond or hydrogen bond, going by distances", "shortest_distances_Å": {"its Cl to an inhibitor's H": 2.76}, "height_of_its_Mo_above_the_undisturbed_layer's_highest_heavy_atom_Å": 0.9, "bader_charge_of_the_bound_molecule_e": -0.7, "binding_energy_eV": {"r²SCAN+rVV10": -1.69, "rev-vdW-DF2": -1.29, "optB88-vdW": -1.6, "spread": "0.40 eV (24%)"}, "vibrations": "estimated", "desorption": {"log10_prefactor_per_second_at_400_C": 16.8, "log10_rate_constant_per_second": {"r²SCAN+rVV10": [1.9, 5.3, 7.4], "rev-vdW-DF2": [5.8, 8.3, 9.8], "optB88-vdW": [2.8, 6.0, 7.9], "spread": [3.9, 3.0, 2.4]}}}, "notes_on_the_results": {"doubts": ["The bound precursor is partly or wholly an ion, with no bond to the face or the layer. Such ions repel, so this binding holds only for about one to a cell, and doesn't show that they would fill the sites. No hybrid checked that transfer of charge, which semilocal functionals tend to overstate."]}}, "Al₂O₃": "It wasn't calculated, since this layer isn't shown to stay at any of these temperatures, by any of the methods."}, "comparison": {"about": "These are calculated steps on ideal slabs, and no forecast of whether or where a film grows, even where the methods agree. A rule that we built on such steps called 22 of 50 published cases of selective deposition rightly (44%), where always saying “no selectivity” gets 25. What follows comes from the same states as the rates above. The precursor's uptake is how often an empty site gains it for at least a second. Where the bound molecule stays that long, every collision is assumed to count, less any that a calculated saddle before that state turns back. Otherwise it's the collisions times the chance of its likeliest reaction that leaves its central atom there. It has a range where a product can fall back or carry that atom off, or where the whole molecule, if it ignored its neighbours, would fill most sites but leaves within a second, as the further step that uses that state up takes a second or no time. Where r²SCAN+rVV10 has a by-product leave within that second, its calculated exit is the further step, and gives no range. By our own criterion the inhibitor stays where a lone molecule takes the layer's form within 100 s at 100 Pa, and then can't return to the gas within a second. A form that loses an H to a metal, or an acidic one to a bare metallic nitride's N or a metal's adsorbed O (whose hop to the metal is assumed), stays instead unless it's over 0.2 eV uphill in free energy, with that H adsorbed or gone as H₂ at 0.1 Pa, and always where we lack the H's energy. The layer is then taken to be complete, unless heat removes one of its molecules, or takes one over the top of a scission on a metal (other than a β hydrogen's), within a second, which may only thin it, and the precursor then has no rate. Nor has it where a form that wouldn't last crosses such a top, or loses one of two fragments other than H, sooner than it returns to the gas. Otherwise, where no form stays the surface is taken to be clean, though a few molecules may still break there, and where only another form does, whose layer wasn't calculated, the precursor has no rate. A layer is full by our own cut-off on what a further molecule gains, and a missing molecule's site is as it was before the inhibitor came. Further bonds, cross-links and reactions of a molecule's leftover ligands are left out, and only a few sorts of loss were searched. A form that has given off a by-product is assumed not to return, though on a hydroxylated oxide it might, by taking a neighbouring OH's proton.", "the_inhibitor's_fate": {"TiN(100)": {"note": "These leave out its decomposition, which has no calculated rate.", "r²SCAN+rVV10": ["stays but may not fill its layer", "stays but may not fill its layer", "stays only if its by-product can't return"], "rev-vdW-DF2": ["stays but may not fill its layer", "doesn't stay", "doesn't stay"], "optB88-vdW": ["stays unless it decomposes", "stays but may not fill its layer", "stays only if its by-product can't return"]}, "Al₂O₃": {"r²SCAN+rVV10": ["reacts too slowly to stay", "reacts too slowly to stay", "reacts too slowly to stay"], "rev-vdW-DF2": ["reacts too slowly to stay", "reacts too slowly to stay", "reacts too slowly to stay"], "optB88-vdW": ["reacts too slowly to stay", "reacts too slowly to stay", "reacts too slowly to stay"], "HSE06-D3(BJ)": ["reacts too slowly to stay", "reacts too slowly to stay", "reacts too slowly to stay"], "ωB97M-V": ["reacts too slowly to stay", "reacts too slowly to stay", "reacts too slowly to stay"]}}, "log10_of_the_precursor's_uptake_on_TiN(100)_over_that_on_Al₂O₃": {"without the inhibitor": {"r²SCAN+rVV10": [0.0, 0.0, 0.0], "rev-vdW-DF2": [0.0, 0.0, 0.0], "optB88-vdW": [0.0, 0.0, 0.0], "spread": [0.0, 0.0, 0.0]}}, "at_400_C": {"without the inhibitor": "By r²SCAN+rVV10, on TiN(100) the precursor binds by 6.6 eV and stays, and is assumed to be taken up at every collision, which is an upper limit, as any barrier on its way in is left out. On Al₂O₃ the precursor is taken up by reacting (O–H* + MoCl₅ → O–MoCl₄* + HCl), at about 10^4 s⁻¹. On Al₂O₃ part of that reaction's way has no calculated top, so the rate may be too high. Its calculated uptake is within tenfold on the two by all 3 methods. It's over 1 s⁻¹ on both by all 3 methods."}}}